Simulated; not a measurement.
{"formula": "GdSb3O9", "space_group": "P2_1/m", "property": "electric field gradients and quadrupole couplings", "method": {"name": "r²SCAN", "program": "dft", "known_error": "In our tests on 74 crystals, none a known magnet or with a U, 83 quadrupole couplings lay typically 10% from the measured ones, but small ones can be far off, and in four salts with nearly degenerate d orbitals Fe's Mössbauer splittings were mostly 1.6 to 3 times too large."}, "notes": ["The gradients are for atoms at rest. Vzz is the tensor's principal value of largest size. A coupling is the size of eQVzz/h, for the isotope's tabulated quadrupole moment Q (Stone, IAEA, INDC(NDS)-0833, 2021). A site's number counts its element's sites in the structure's order.", "Spin–orbit coupling is left out, which can move the gradients at and beside Gd and Sb. In our tests it moved some heavy elements' by next to nothing, and Bi's in Bi₂Se₃ by over half.", "The gradient at Gd is less sure than the known error says: in our tests on three metals, Gd's was 0.4 to 1.6 times the measured one.", "The gradients are those of the magnetic state, whose order, uneven filling of the orbitals or slight distortion can give a site a gradient or an asymmetry that the structure's symmetry forbids. Where it makes a site's atoms differ, the largest is given. An NQR line leaves out the hyperfine field of that order, which would split it.", "The remaining notes are on the crystal's structure and ground state.", "The gap in r²SCAN is typically 20 to 30% too narrow, by our tests.", "r²SCAN can choose the wrong magnetic order, or give one to a crystal that really has none."], "caution": "Some of these results are doubtful; see the notes after them.", "structure": {"cell": {"a": 5.375, "b": 7.443, "c": 8.075, "beta": 93.67}, "sites": [["Gd", "2e", 0.0333, 0.25, 0.4356], ["Sb", "2a", 0, 0, 0], ["Sb", "4f", 0.471, 0.0051, 0.699], ["O", "2e", 0.112, 0.25, 0.987], ["O", "2e", 0.3435, 0.25, 0.658], ["O", "2e", 0.4153, 0.25, 0.309], ["O", "4f", 0.1469, 0.5586, 0.7806], ["O", "4f", 0.2663, 0.5392, 0.4719], ["O", "4f", 0.3198, 0.5648, 0.114]], "relaxed_in": "r²SCAN", "starting_structure": "a guess, made by putting other elements into another crystal's structure, and relaxing or resizing it with learned potentials"}, "values": {"sites": {"Gd": {"Vzz_1e21_V_per_m2": 9.68, "asymmetry": 0.71, "isotope": "155Gd", "quadrupole_coupling_size_MHz": 297, "highest_NQR_line_MHz": 161}, "Sb1": {"Vzz_1e21_V_per_m2": 10.6, "asymmetry": 0.68, "Vzz_axis": "towards a neighbouring O", "isotope": "121Sb", "quadrupole_coupling_size_MHz": 139, "highest_NQR_line_MHz": 38.8}, "Sb2": {"Vzz_1e21_V_per_m2": -7.13, "asymmetry": 0.23, "Vzz_axis": "at 24° to its shortest bond (to O)", "isotope": "121Sb", "quadrupole_coupling_size_MHz": 93.7, "highest_NQR_line_MHz": 27.8}, "O1": {"Vzz_1e21_V_per_m2": 15.0, "asymmetry": 0.34, "isotope": "17O", "quadrupole_coupling_size_MHz": 9.28, "highest_NQR_line_MHz": 2.72}, "O2": {"Vzz_1e21_V_per_m2": 10.7, "asymmetry": 0.88, "isotope": "17O", "quadrupole_coupling_size_MHz": 6.6, "highest_NQR_line_MHz": 1.78}, "O3": {"Vzz_1e21_V_per_m2": 11.6, "asymmetry": 0.73, "isotope": "17O", "quadrupole_coupling_size_MHz": 7.2, "highest_NQR_line_MHz": 1.99}, "O4": {"Vzz_1e21_V_per_m2": 10.7, "asymmetry": 1.0, "isotope": "17O", "quadrupole_coupling_size_MHz": 6.65, "highest_NQR_line_MHz": 1.76}, "O5": {"Vzz_1e21_V_per_m2": -6.59, "asymmetry": 0.87, "isotope": "17O", "quadrupole_coupling_size_MHz": 4.08, "highest_NQR_line_MHz": 1.1}, "O6": {"Vzz_1e21_V_per_m2": 14.8, "asymmetry": 0.38, "isotope": "17O", "quadrupole_coupling_size_MHz": 9.14, "highest_NQR_line_MHz": 2.67}}}, "ground_state": {"method": "r²SCAN", "program": "dft", "energy_above_hull_meV_per_atom": 0, "magnetic_order": "antiferromagnetic"}, "notes_on_the_results": {"notes": ["By Löwdin's projections, Sb1's p orbital along the axis of Vzz holds 0.57 electrons, and the two across it 0.57 each on average; Sb2's p orbital along the axis of Vzz holds 0.58 electrons, and the two across it 0.58 each on average. These counts move charge from anions to cations, so they compare only between sites with like neighbours, and to about 0.03 electron. In our tests an imbalance of under 0.2 electron followed the gradient poorly.", "Where the asymmetry is near 1, Vzz's sign and axis say little."]}, "run_times": {"this_property": ["r²SCAN single point with electric field gradients (26 atoms, 126 k-points, spin-polarised): 89 s on 16 vCPUs (Intel Xeon).", "r²SCAN single point (26 atoms, 126 k-points, spin-polarised): 2.0 min on 16 vCPUs (Intel Xeon).", "Together these used 56 vCPU-minutes."]}}